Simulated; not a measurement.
{"formula": "Li4PtSiO6", "space_group": "C2", "property": "Bader charges", "method": {"name": "r²SCAN, with Bader's analysis of the density", "program": "our DFT code", "known_error": "In our tests on over 100 crystals, our DFT code's and VASP's mean charges of an element differed by 0.01 e in the median, and by about 0.3 e at most, in perchlorates, where our DFT code's match a calculation with all the electrons."}, "notes": ["A Bader charge is not an oxidation state: in a salt it's usually smaller, and in an alloy it also counts how the atoms share the space.", "Our own script averages the atoms' charges, and gives any maximum of the density on a bond between two like atoms of a non-metal or metalloid to those atoms.", "The values leave out spin–orbit coupling.", "The remaining notes are on the crystal's structure and ground state.", "In our tests on compounds of Rh, Ir, Pd, Pt or Au with oxygen or a halogen, the gap in r²SCAN was typically 30 to 50% narrower than HSE06's, which may itself be too wide."], "structure": {"cell": {"a": 4.978, "b": 8.637, "c": 4.99, "beta": 109.63}, "sites": [["Li", "2a", 0, 0, 0], ["Li", "2a", 0, 0.3257, 0], ["Li", "2a", 0, 0.6707, 0], ["Li", "2b", 0, 0.1642, 0.5], ["Pt", "2b", 0, 0.4979, 0.5], ["Si", "2b", 0, 0.8316, 0.5], ["O", "4c", 0.2173, 0.6808, 0.7226], ["O", "4c", 0.224, 0.8344, 0.2831], ["O", "4c", 0.2283, 0.9778, 0.7221]], "relaxed_in": "r²SCAN", "starting_structure": "a calculated one from the Open Quantum Materials Database"}, "values": {"mean_charges_e": {"Li": 0.9, "Pt": 1.5, "Si": 3.29, "O": -1.4}, "mean_basin_volumes_Å3": {"Li": 2.9, "Pt": 12.4, "Si": 2.6, "O": 12.4}}, "ground_state": {"method": "r²SCAN", "program": "our DFT code", "energy_above_hull_meV_per_atom": 38, "magnetic_order": "none"}, "run_times": {"this_property": ["Our DFT code, r²SCAN single point with Bader charges (12 atoms, 448 k-points): 48 s on 4 vCPUs (Intel Xeon)."]}}